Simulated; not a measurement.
{"formula": "CrIr3", "space_group": "Pm-3m", "property": "shifts of the vibrations at Γ with pressure", "method": {"name": "harmonic modes at Γ, from force constants by displacements in r²SCAN, in cells with 2% less and more volume, with the shape and atoms relaxed, in the same magnetic order", "program": "The DFT code, with our own scripts for the modes and their slopes", "known_error": "In our only test on a metal, Sb, the slope was nearly twice the measured one, while in 14 insulators without moments, half of 62 measured slopes, all under 10 cm⁻¹ per GPa, were met within 0.4."}, "notes": ["A Grüneisen parameter is −d ln ν/d ln V, and a slope is that times the frequency over the bulk modulus, both at zero pressure and 0 K.", "In our tests, two codes' Grüneisen parameters differed by up to 0.15 for lines above 170 cm⁻¹, and mostly by up to 0.4 for those from 90 to 150, and none under 90 was compared. For a line near 90 cm⁻¹ that pressure softens fast, they were −5.9 and −4.4.", "The k-points can move a metal's low modes far: in our tests a denser mesh raised one by half in one metal, and made a large imaginary one real in another.", "The values leave out spin–orbit coupling.", "The remaining notes are on the crystal's structure and ground state.", "r²SCAN can give a metal moments that are too large, or that the real one lacks, and can choose the wrong order."], "caution": "Some of these results are doubtful; see the notes after them.", "structure": {"cell": {"a": 3.806}, "sites": [["Cr", "1a", 0, 0, 0], ["Ir", "3c", 0, 0.5, 0.5]], "relaxed_in": "r²SCAN", "starting_structure": "a calculated one from the Materials Project"}, "values": {"highest_mode_slope_cm-1_per_GPa": 1.6, "highest_mode_gruneisen_parameter": 2.51, "least_gruneisen_parameter_of_modes_from_50_cm-1": 2.3, "modes": [{"frequency_cm-1": 129, "symmetry": "T2u", "allowed_in": "neither Raman nor infrared", "gruneisen_parameter": 2.3, "slope_cm-1_per_GPa": 0.9, "kinetic_energy_and_motion": "Ir 100%"}, {"frequency_cm-1": 179, "symmetry": "T1u", "allowed_in": "infrared", "gruneisen_parameter": 2.76, "slope_cm-1_per_GPa": 1.6, "kinetic_energy_and_motion": "Ir 100%"}, {"frequency_cm-1": 194, "symmetry": "T1u", "allowed_in": "infrared", "gruneisen_parameter": 2.51, "slope_cm-1_per_GPa": 1.6, "kinetic_energy_and_motion": "Cr 91%"}], "bulk_modulus_GPa": 314}, "ground_state": {"method": "r²SCAN", "program": "dft", "energy_above_hull_meV_per_atom": 0, "magnetic_order": "ferromagnetic"}, "notes_on_the_results": {"notes": ["If it's really a metal, free electrons largely hide the infrared lines.", "A separate calculation of its harmonic spectrum, by frozen waves, found no imaginary mode at its own wavevectors."]}, "run_times": {"this_property": ["r²SCAN relaxation in a fixed cell, 3 runs (4 atoms, 4,000 k-points, spin-polarised, 1 step): 16 to 23 s each on 16 vCPUs (Intel Xeon), summing to 60 s.", "r²SCAN finite-difference Γ-point phonons with their ground state, 3 runs (4 atoms, 3,456 k-points, spin-polarised): 39 to 87 s each on 16 vCPUs, summing to 3.4 min.", "Together these used 70 vCPU-minutes."]}}